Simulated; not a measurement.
{"formula": "Co2B", "space_group": "I4/mcm", "property": "relaxed structure and ground state", "method": {"name": "rev-vdW-DF2", "program": "VASP 6.6.1", "in_general": "The crystal is relaxed with density functional theory in VASP, a plane-wave PAW code, using rev-vdW-DF2, a nonlocal van der Waals functional, with spin. DFT starts from a learned potential's guess (PET-MAD or PET-OMat) where that lies near the starting structure, and from the starting structure too where the guess goes far. A few collinear magnetic orders are tried wherever a moment survives, and the relaxation keeps the starting symmetry unless such an order lowers it. All this is at 0 K, for perfectly ordered crystals, without zero-point energy, spin–orbit coupling or a Hubbard U. VASP gives the energies, forces and stresses, and our own optimiser moves the atoms and the cell, with the stress corrected for the finite cutoff.", "caveats": ["This functional's exchange is a GGA's, which makes a magnetic insulator's gap far too narrow, or closes it. In our test rev-vdW-DF2 gave NiCl₂ 1.0 eV, where HSE06 gave 4.2."]}, "notes": ["This functional's exchange is a GGA's, which makes a magnetic insulator's gap far too narrow, or closes it. In our test rev-vdW-DF2 gave NiCl₂ 1.0 eV, where HSE06 gave 4.2."], "values": {"volume_Å3_per_atom": 8.57, "density_g_per_cm3": 8.31, "formation_energy_eV_per_atom": -0.24, "band_gap_eV": 0.0, "magnetic_order": "ferromagnetic", "net_spin_moment_μB_per_formula_unit": 1.93, "largest_atomic_spin_moment_μB": 1.0}, "structure": {"cell": {"a": 4.931, "c": 4.231}, "sites": [["Co", "8h", 0.1673, 0.6673, 0], ["B", "4a", 0, 0, 0.25]], "relaxed_in": "rev-vdW-DF2", "starting_structure": "a measured one from the Crystallography Open Database", "before_relaxation": {"space_group": "I4/mcm", "cell": {"a": 5.016, "c": 4.22}, "sites": [["Co", "8h", 0.1663, 0.6663, 0], ["B", "4a", 0, 0, 0.25]]}}, "measured": ["Measured at an unlisted temperature: a = 5.016 Å and c = 4.220 Å (Anisotropy in single-crystal refractory compounds, Proceedings of an international symposium 1, 3, 1968; COD 1511063). The relaxed volume is 3.1% smaller. In the measured cell, the relaxed fractional coordinates put every atom within 0.01 Å of its measured place."], "notes_on_the_results": {"notes": ["Relaxed Co₂B: space group I4/mcm, 6 atoms in the primitive cell, 8.57 Å³ per atom, 8.31 g/cm³", "Neighbours: Co has 4 B at 2.12 Å and 11 Co at 2.33 to 2.68 Å. B has 2 B at 2.12 Å and 8 Co at 2.12 Å.", "Formation energy: −0.240 eV per atom, from ferromagnetic hcp Co (space group P6_3/mmc) and α-rhombohedral B (space group R-3m).", "Magnetism: ferromagnetic, with a net moment of 1.93 μB per formula unit (μ₀M = 0.873 T). The moments within atomic spheres, whose radii are about 0.4 of each atom's shortest bond and so grow with it, are Co 1.00, B −0.05 μB.", "This is the lowest state found from ten collinear starts. On the structure relaxed from parallel spins, rougher runs with fewer k-points give the states these energies in meV per Co, by the share of Co–Co pairs that are opposed: parallel, 0; none at 2.33 Å, half at 2.41 Å and half at 2.60 Å, +37; none at 2.33 Å, half at 2.41 Å and none at 2.60 Å (0.8 μB on Co), +41; none at 2.33 Å, none at 2.41 Å and all at 2.60 Å (0.6 μB on Co), +51; all at 2.33 Å, none at 2.41 Å and half at 2.60 Å (0.6 μB on Co), +62. With each relaxed and with the full k-points, the best other state lies 30 meV per Co higher. The list leaves out further states, from +61 up.", "Band gap (rev-vdW-DF2): none, so it is a metal. The density of states at the Fermi level, averaged over about 0.1 eV, is 1.02 per eV per atom. Its spin polarisation is 48%, in favour of the minority spin."]}, "run_times": {"this_calculation": ["VASP, rev-vdW-DF2 single point, 12 runs: from 24 s (6 atoms, 8×8×8 k-mesh, light settings) to 13 min (12 atoms, 256 k-points, spin-polarised, light settings) on 16 vCPUs, summing to 34 min.", "VASP, rev-vdW-DF2 single point (24 atoms, 128 k-points, spin-polarised, light settings): 3.0 min on 32 vCPUs (Intel Xeon).", "The learned potential PET-OMat, finite-difference Hessian to precondition DFT's relaxation, 4 runs: from 8 s (12 atoms) to 9 s (6 atoms) on 4 vCPUs (AMD EPYC), summing to 34 s.", "VASP, rev-vdW-DF2 relaxation, 4 runs (spin-polarised): from 3.1 min (6 atoms, 360 k-points, 3 steps) to 11 min (12 atoms, 180 k-points, 4 steps) on 16 vCPUs (AMD EPYC), summing to 27 min.", "VASP, rev-vdW-DF2 single point with band energies (6 atoms, 864 k-points, bands at 216 k-points, spin-polarised): 2.5 min on 16 vCPUs (AMD EPYC).", "Together these used 19 vCPU-hours."]}}